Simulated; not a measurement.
{"formula": "Ti10C9", "space_group": "C2/c", "property": "electric field gradients and quadrupole couplings", "method": {"name": "r²SCAN", "program": "dft", "known_error": "In our tests on 74 crystals, 83 quadrupole couplings of various elements lay typically 10% from the measured ones, and within 25% four times in five, though small ones can be far off."}, "notes": ["The gradients are for atoms at rest. Vzz is the tensor's principal value of largest size. A coupling is the size of eQVzz/h, for the isotope's tabulated quadrupole moment Q (Stone, IAEA, INDC(NDS)-0833, 2021). A site's number counts its element's sites in the structure's order."], "caution": "Some of these results are doubtful; see the notes after them.", "values": {"sites": {"Ti1": {"Vzz_1e21_V_per_m2": 3.91, "asymmetry": 0.03, "Vzz_axis": "towards a neighbouring C", "isotope": "49Ti", "quadrupole_coupling_size_MHz": 23.4, "highest_NQR_line_MHz": 5.01}, "Ti2": {"Vzz_1e21_V_per_m2": 4.03, "asymmetry": 0.13, "Vzz_axis": "towards a neighbouring C", "isotope": "49Ti", "quadrupole_coupling_size_MHz": 24.1, "highest_NQR_line_MHz": 5.15}, "Ti3": {"Vzz_1e21_V_per_m2": -0.15, "asymmetry": 0.84, "Vzz_axis": "at 42° to its shortest bond (to C)", "isotope": "49Ti", "quadrupole_coupling_size_MHz": 0.919, "highest_NQR_line_MHz": 0.182}, "Ti4": {"Vzz_1e21_V_per_m2": 3.89, "asymmetry": 0.08, "Vzz_axis": "towards a neighbouring C", "isotope": "49Ti", "quadrupole_coupling_size_MHz": 23.3, "highest_NQR_line_MHz": 4.98}, "Ti5": {"Vzz_1e21_V_per_m2": -0.28, "asymmetry": 0.78, "Vzz_axis": "at 43° to its shortest bond (to C)", "isotope": "49Ti", "quadrupole_coupling_size_MHz": 1.67, "highest_NQR_line_MHz": 0.334}, "C1": {"Vzz_1e21_V_per_m2": 0.31, "asymmetry": 0.35}, "C2": {"Vzz_1e21_V_per_m2": -0.24, "asymmetry": 0.9}, "C3": {"Vzz_1e21_V_per_m2": 0.5, "asymmetry": 0.67}, "C4": {"Vzz_1e21_V_per_m2": 0.44, "asymmetry": 0.77}, "C5": {"Vzz_1e21_V_per_m2": -0.51, "asymmetry": 0.6}}}, "structure": {"cell": {"a": 14.979, "b": 6.139, "c": 10.151, "beta": 119.45}, "sites": [["Ti", "8f", 0.0523, 0.1354, 0.1435], ["Ti", "8f", 0.0529, 0.3856, 0.6481], ["Ti", "8f", 0.1487, 0.3717, 0.4465], ["Ti", "8f", 0.1567, 0.1226, 0.9571], ["Ti", "8f", 0.2471, 0.1245, 0.7497], ["C", "4e", 0, 0.376, 0.25], ["C", "8f", 0.0991, 0.1238, 0.55], ["C", "8f", 0.0984, 0.3734, 0.0497], ["C", "8f", 0.1983, 0.1222, 0.3497], ["C", "8f", 0.2002, 0.3736, 0.8512]], "relaxed_in": "r²SCAN", "starting_structure": "a guess, made by putting other elements into another crystal's structure, and relaxing or resizing it with learned potentials"}, "ground_state": {"method": "r²SCAN", "program": "dft", "energy_above_hull_meV_per_atom": 1, "magnetic_order": "none"}, "notes_on_the_results": {"notes": ["At Ti3, a coarser mesh of k-points changes the gradient by 12%.", "At C1, C2, C3, C4 and C5, a coarser mesh of k-points may change the gradient by up to a quarter, or by 0.04 × 10²¹ V/m² where it is small.", "Where the asymmetry is near 1, Vzz's sign and axis say little."]}, "run_times": {"this_property": ["r²SCAN single point with electric field gradients, 2 runs (38 atoms): 24 s (120 k-points) and 40 s (240 k-points) on 16 vCPUs (AMD EPYC)."]}}